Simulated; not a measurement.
{"formula": "Si3N4", "space_group": "Fd-3m", "property": "Seebeck coefficient against doping and temperature", "of": {"carriers": "holes"}, "method": {"name": "Boltzmann equation at a constant relaxation time, on r²SCAN's bands with spin–orbit coupling", "program": "The DFT code and BoltzTraP2 26.3.1"}, "notes": ["BoltzTraP2 interpolated the bands from 230 k-points that symmetry leaves distinct, and misses further points near the edges by about 2 meV.", "Each mass is that of one parabolic band with as many holes and the same conductivity or Seebeck coefficient.", "While one sign of carrier conducts, the coefficient depends on how the relaxation time changes with energy, and not on its length. The second set of values has scattering in proportion to the density of states, which in doped crystals missed measurements by more, nearly always falling short, and sometimes had the wrong sign.", "Doping only moves the Fermi level in the static crystal's bands, which is crude at 10²¹ per cm³. Phonon drag and polarons are left out, and whether the crystal can be so doped or so heated isn't calculated.", "The remaining notes are on the crystal's structure and ground state.", "The gap in r²SCAN is typically 20 to 30% too narrow, by our tests."], "caution": "Some of these results are doubtful; see the notes after them.", "structure": {"origin_choice": 2, "cell": {"a": 7.73}, "sites": [["Si", "8a", 0.125, 0.125, 0.125], ["Si", "16d", 0.5, 0.5, 0.5], ["N", "32e", 0.2574, 0.2574, 0.2574]], "relaxed_in": "r²SCAN", "starting_structure": "a calculated one from the Open Quantum Materials Database"}, "values": {"net_doping_per_cm3": [1e+18, 1e+19, 1e+20, 1e+21], "seebeck_coefficient_microvolt_per_K": {"300 K": [726, 527, 330, 140], "600 K": [796, 598, 400, 205], "900 K": [837, 639, 441, 244]}, "seebeck_coefficient_with_scattering_by_density_of_states_microvolt_per_K": {"300 K": [700, 502, 306, 124], "600 K": [770, 572, 374, 179], "900 K": [806, 608, 410, 212]}, "conductivity_over_relaxation_time_1e18_per_ohm_m_s": {"300 K": [0.032, 0.32, 3.1, 30], "600 K": [0.029, 0.29, 2.9, 28], "900 K": [0.026, 0.26, 2.6, 25]}, "fermi_level_below_the_valence_band_top_eV": {"300 K": [-0.16, -0.1, -0.04, 0.04], "600 K": [-0.37, -0.25, -0.13, 0.01], "900 K": [-0.59, -0.41, -0.23, -0.04]}, "conductivity_mass_in_electron_masses": {"300 K": [0.89, 0.89, 0.9, 0.94], "600 K": [0.98, 0.98, 0.98, 1.0], "900 K": [1.1, 1.1, 1.1, 1.1]}, "seebeck_mass_in_electron_masses": {"300 K": [6.0, 6.0, 6.0, 5.6], "600 K": [5.2, 5.2, 5.2, 5.0], "900 K": [4.8, 4.8, 4.8, 4.7]}, "highest_power_factor_over_relaxation_time_1e10_W_per_m_K2_s": {"300 K": 60, "600 K": 120, "900 K": 150}, "doping_at_that_power_factor_per_cm3": {"300 K": 7e+20, "600 K": 1e+21, "900 K": 1e+21}, "seebeck_coefficient_at_that_power_factor_microvolt_per_K": {"300 K": 164, "600 K": 205, "900 K": 244}, "gap_of_these_bands_eV": 4.02}, "ground_state": {"method": "r²SCAN", "program": "dft", "energy_above_hull_meV_per_atom": 161, "magnetic_order": "none"}, "notes_on_the_results": {"notes": ["The bands have a gap of 4.02 eV, against a gap of 4.03 eV without spin–orbit coupling.", "Within 0.3 eV of their top, the valence bands have maxima at a point near k = (0.29, 0.29, 0) (12 valleys), at Γ (one valley, 0.04 eV lower) and at Γ (one valley, shared by 3 bands, 0.20 eV lower). Here k is in the reciprocal axes of the conventional cell. Valleys with a barrier of under 15 meV between them count as one.", "The highest power factor is sought among the dopings of 10¹⁷ to 10²¹ per cm³ that give the coefficient the carriers' own sign, and leave the Fermi level within 0.5 eV of the gap. At 600 and 900 K it is still rising at one of those limits.", "The remaining notes are on the crystal's structure and ground state.", "The crystal lies 161 meV per atom above another structure of this formula, a measured one (COD 2102550) in space group P6_3/m."], "on_the_method": {"known_error": "In our only tests with gaps over 1 eV in r²SCAN, on three oxides and TiCoSb, whose gaps reach 2.2 eV, it fell short of all 14 measured coefficients, typically by a third."}}, "run_times": {"this_property": ["r²SCAN+SOC single point with band energies, 3 runs (14 atoms, 5×5×5 k-mesh): from 7 s (bands at 20 k-points) to 15 s (bands at 150 k-points) on 16 vCPUs (AMD EPYC), summing to 35 s.", "BoltzTraP2, band interpolation and Boltzmann transport (14 atoms, 11 bands, 230 irreducible k-points): 7 s on 4 vCPUs (AMD EPYC).", "BoltzTraP2, band interpolation and search for valleys (14 atoms, 11 bands, 230 irreducible k-points): 4 s on 4 vCPUs (AMD EPYC).", "Together these used 10 vCPU-minutes."]}}